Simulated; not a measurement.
{"formula": "Si3CCl8", "space_group": "P-1", "property": "orbital make-up of the electronic states", "method": {"name": "r²SCAN+rVV10, with Löwdin's projections of the states", "program": "our DFT code", "known_error": "In our tests on 61 crystals, our DFT code and VASP agreed within 0.05 eV on a centre and 1 point on a share nine times in ten, but another choice of orbitals often changes a share by 10 to 60% of itself, and typically moves a centre by 0.1 eV, or by 0.3 for an early metal's d and 0.7 for a metal's p."}, "notes": ["Our DFT code projects the states on free atoms' orbitals, made orthogonal by Löwdin's method, and our own script averages over energy, so counts and shares are approximate.", "A shell's centre is the mean energy of the middle 80% of its filled states, over all its element's atoms, and its marks are the means around their 10% and 90% points. Its count includes its share of the bonds, so a formally empty shell has one too.", "Energies are from the valence-band top, and states are counted down to −17 eV. A shell may have gaps between its marks, so its centre is a mean and needn't be a level. Weight in a distant band can pull a mark far out, and the centre too.", "The shares of the highest filled and the lowest empty state are means over any states that are degenerate with them. Those within 0.3 eV can differ, since a flatter band nearby can outweigh that state.", "The remaining notes are on the crystal's structure and ground state.", "In a crystal of molecules, the gap in r²SCAN+rVV10 was typically 35 to 45% narrower than by G₀W₀ in our tests."], "caution": "Some of these results are doubtful; see the notes after them.", "values": {"filled_shells": {"Si 3p": {"electrons_per_atom": 2.0, "centre_eV": null, "lower_mark_eV": null, "upper_mark_eV": -2.3}, "C 2p": {"electrons_per_atom": 3.8, "centre_eV": -2.82, "lower_mark_eV": null, "upper_mark_eV": -0.5}, "Cl 3p": {"electrons_per_atom": 5.3, "centre_eV": -1.76, "lower_mark_eV": -4.4, "upper_mark_eV": -0.3}}, "shares_within_0.3_eV_of_the_valence_band_top_percent": {"Cl 3p": 96, "C 2p": 2, "the rest": 1}, "shares_within_0.3_eV_of_the_conduction_band_bottom_percent": {"Si 3p": 34, "Cl 3p": 22, "C 2p": 1, "the rest": 43}, "shares_of_the_highest_filled_state_percent": {"Cl 3p": 97, "C 2p": 2, "the rest": 1}, "shares_of_the_lowest_empty_state_percent": {"Si 3p": 32, "Cl 3p": 23, "C 2p": 1, "the rest": 44}}, "structure": {"cell": {"a": 8.43, "b": 8.869, "c": 9.011, "alpha": 95.1, "beta": 115.94, "gamma": 102.05}, "sites": [["Si", "2i", 0.017, 0.2145, 0.282], ["Si", "2i", 0.1105, 0.9302, 0.1021], ["Si", "2i", 0.3076, 0.2946, 0.1609], ["C", "2i", 0.0901, 0.1419, 0.122], ["Cl", "2i", 0.0932, 0.8141, 0.2803], ["Cl", "2i", 0.0999, 0.6062, 0.7779], ["Cl", "2i", 0.168, 0.9528, 0.6924], ["Cl", "2i", 0.2355, 0.2924, 0.5163], ["Cl", "2i", 0.2855, 0.5168, 0.1999], ["Cl", "2i", 0.3524, 0.9194, 0.1099], ["Cl", "2i", 0.3716, 0.2846, 0.9686], ["Cl", "2i", 0.4702, 0.7246, 0.6332]], "relaxed_in": "r²SCAN+rVV10", "starting_structure": "a calculated one from the Materials Project"}, "ground_state": {"method": "r²SCAN+rVV10", "program": "our DFT code", "energy_above_hull_meV_per_atom": 59, "magnetic_order": "none"}, "notes_on_the_results": {"notes": ["Part of Si 3p lies far down, among the s bands, which pull its lower mark down to −14.5 eV, and can pull its centre too, which comes out at −6.98 eV, so neither is given as a value.", "Part of C 2p lies far down, among the s bands, which pull its lower mark down to −6.8 eV, so that isn't given as a value.", "The rest of the states lies in shells that aren't named, such as most elements' outer s, or in no orbital, as between the atoms. At the conduction-band bottom it is so large that the named shells are a poor description."]}, "run_times": {"this_property": ["Our DFT code, r²SCAN+rVV10 single point with density of states (24 atoms, 48 k-points, 392-point k-mesh for the density of states): 97 s on 16 vCPUs (Intel Xeon)."]}}